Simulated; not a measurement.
{"material": "amorphous B₄₆N₄₆H₈ at 2.595 g/cm³", "nominal_atomic_percent": {"B": 46.0, "H": 8.0, "N": 46.0}, "how_its_cells_were_made": "Learned potentials (NEPs) cooled 6 melts of about 105 atoms (starting temperature 4000 K) at 8.8 to 140 K/ps, at the stated density. Of several coolings of each, the amorphous one of lowest energy was annealed by the learned potential PET-MAD. The amorphous ones were 6 from NEP89. VASP, in r²SCAN+rVV10 without spin, then relaxed each glass's atoms at 0 K. Springs hindered gas molecules from forming while it was hot. The density is an input. So fast a quench leaves far more dangling bonds than a real film has, and the composition may really crystallise or unmix.", "cell": "Number 6 of 6. One cell's values scatter about the glass's.", "atoms_in_the_cell": {"B": 48, "H": 8, "N": 48}, "structure": {"method": "A learned potential's quench, last relaxed in r²SCAN+rVV10 by our DFT code.", "cubic_cell_side_angstrom": 9.155, "positions_angstrom": {"B": [[1.14, 1.71, 6.83], [1.26, 2.91, 2.11], [1.61, 7.04, 0.46], [6.02, 3.46, 4.36], [8.07, 5.16, 8.42], [5.51, 4.84, 8.88], [8.85, 7.16, 6.82], [4.96, 0.89, 7.3], [7.01, 6.84, 8.49], [0.23, 8.96, 0.84], [6.48, 8.23, 6.63], [3.51, 4.2, 1.36], [3.31, 8.13, 4.15], [6.09, 5.4, 3.43], [4.42, 6.21, 1.59], [6.17, 2.55, 8.8], [1.46, 8.36, 5.82], [8.83, 0.33, 7.52], [7.66, 8.91, 2.69], [0.91, 8.61, 3.31], [6.71, 3.64, 6.92], [8.12, 2.41, 3.18], [6.85, 0.14, 0.15], [7.12, 6.92, 4.62], [1.95, 6.4, 2.73], [4.17, 3.3, 7.36], [5.95, 2.99, 1.93], [5.1, 8.78, 2.17], [3.27, 5.55, 8.31], [8.33, 8.87, 5.05], [3.23, 5.37, 6.36], [3.7, 5.09, 3.95], [4.93, 0.36, 4.82], [8.61, 5.9, 3.17], [1.96, 2.7, 9.0], [8.27, 3.49, 1.02], [3.77, 1.75, 1.06], [2.41, 0.21, 8.44], [4.73, 8.08, 8.85], [1.16, 2.3, 4.41], [3.32, 1.6, 3.2], [3.55, 7.85, 6.79], [8.91, 3.0, 7.46], [2.95, 8.54, 1.65], [1.16, 4.77, 0.36], [3.29, 1.91, 5.63], [8.05, 2.01, 5.45], [1.39, 5.99, 4.98]], "H": [[6.48, 6.58, 1.84], [6.09, 6.09, 6.24], [7.81, 1.12, 3.06], [5.96, 2.09, 5.84], [7.6, 0.92, 5.02], [1.14, 6.68, 1.63], [5.35, 7.63, 4.09], [8.43, 6.11, 2.01]], "N": [[7.44, 5.63, 4.0], [1.05, 2.74, 7.97], [1.9, 5.89, 8.93], [3.82, 8.81, 7.93], [2.02, 3.73, 1.01], [1.32, 0.21, 7.26], [6.51, 9.0, 1.68], [9.12, 8.77, 2.22], [3.27, 5.54, 2.54], [6.62, 2.94, 3.19], [0.87, 6.85, 6.05], [7.96, 4.07, 7.36], [0.83, 5.95, 3.61], [5.53, 3.66, 7.92], [2.34, 7.97, 2.99], [2.81, 1.59, 0.01], [8.68, 1.75, 6.76], [1.81, 8.5, 0.5], [8.91, 2.56, 4.41], [6.13, 7.97, 8.31], [6.67, 5.56, 8.95], [4.23, 5.22, 0.36], [6.61, 2.86, 5.66], [6.85, 3.05, 0.81], [8.41, 0.18, 9.0], [8.93, 4.58, 0.34], [5.08, 4.61, 4.21], [3.79, 0.65, 2.03], [9.0, 2.85, 2.04], [4.4, 2.99, 1.62], [4.25, 7.74, 1.13], [3.64, 6.5, 7.15], [5.57, 0.18, 6.1], [1.9, 2.13, 5.62], [2.0, 2.26, 3.15], [4.09, 2.01, 6.84], [6.35, 6.96, 5.81], [4.03, 1.48, 4.45], [7.48, 8.21, 4.04], [5.72, 6.07, 2.27], [2.95, 8.23, 5.49], [8.1, 8.5, 6.53], [3.22, 4.34, 7.35], [4.78, 8.4, 3.74], [0.63, 8.92, 4.67], [2.76, 5.38, 5.0], [8.34, 6.58, 7.98], [5.94, 1.22, 8.5]]}}, "density": {"method": "It's an input.", "g_per_cm3": 2.6}, "pressure": {"method": "The static pressure at that density, in r²SCAN+rVV10 by our DFT code.", "known_error": "It was within 1.5 GPa of VASP's in 19 films. It depends on the quench, and isn't a prediction of a deposited film's stress.", "gpa": -2.5}, "thermal_conductivity": {"method": "Calculated by the harmonic theory of Allen and Feldman, in r²SCAN+rVV10 without spin, by our plane-wave PAW DFT code. That relaxed the cell's atoms again at its volume, to 0.003 eV/Å, and found its force constants by perturbation theory, at 500 eV and the k-point (¼, ¼, ¼). They were interpolated to 4×4×4 wavevectors, with the long-ranged forces of the Born charges. A mode's diffusivity sums its couplings to the others by the heat flux, and we gave that sum's delta function a Gaussian's standard deviation of 2.4 meV, which is four spacings of the lower half of the modes. The modes have Bose–Einstein statistics, and the structure is frozen at every temperature. Anharmonicity, the long free paths of sound waves, any electrons' heat and a film's interfaces are left out.", "known_error": "It failed its check, and can read far too low. For 17 films of silicon nitride, silicon and carbon at room temperature, it gave a median 0.7 of the measured value, and 0.4 to 1.0 for eight in ten. It told them apart no better than one constant does. Hydrogenated silicon came out at a third of the measured value, and a bulk diamond-like carbon at under a tenth. Three carbon films read 0.8 to 1.5 at room temperature, and 0.4 to 0.9 at 100 K.", "cautions": ["Some of these results are doubtful; see the notes after them."], "at_300_k_w_per_m_k": 1.84, "along_x_y_and_z_at_300_k_w_per_m_k": [2.14, 1.36, 2.03], "by_temperature_w_per_m_k": {"100 K": 0.466, "150 K": 0.844, "200 K": 1.22, "250 K": 1.56, "300 K": 1.84, "400 K": 2.27, "500 K": 2.56, "600 K": 2.76}, "notes_on_the_results": {"cautions": ["In this cell, halving or doubling the Gaussian changes the value at 100 K by 29%."]}}, "dielectric_response": {"method": "Perturbation theory in r²SCAN+rVV10 by our DFT code, on a shifted 2×2×2 mesh, with the ions' part from the harmonic modes at Γ. One soft mode can dominate that part in a cell.", "known_error": "These weren't checked against measurements, and defect levels in a quenched cell's gap can inflate them. In 16 cells the electronic constant was a median 7% above that of a method in VASP, and the static one 11%.", "electronic_dielectric_constant": 4.54, "static_dielectric_constant": 8.16, "mean_born_charges_e": {"B": 2.18, "H": -0.05, "N": -2.17}}, "run_times": ["r²SCAN+rVV10 relaxation, perturbation theory with a field and Allen–Feldman sums in our DFT code (104 atoms): 367 s on 16 vCPUs (AMD EPYC)."]}